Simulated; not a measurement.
{"formula": "Ca2RuZn6", "space_group": "P-3m1", "property": "relaxed structure and formation energy", "method": {"name": "r²SCAN", "program": "dft", "known_error": "On alloys and other crystals with few anions or none in our tests, it missed measured formation enthalpies by 0.05 eV per atom and volumes by 1.5% on average. Its competing phases and elements may have used any of our builds. Put on one zero, their energies agreed within 0.13 meV per atom in nine of ten, but about one magnetic run in fifty ended in another state."}, "notes": ["A learned potential took the relaxation's first steps, and DFT finished it. No distortion of lower symmetry was looked for, except any that an order of spins or orbitals brings, so the crystal may be unstable against one.", "The hull is built from a list of measured and predicted phases of these elements, in the same method. Most of those were relaxed by a learned potential and then loosely by DFT, which in a few left the potential's cell as it was.", "In our tests the cohesive energies of 22 transition metals missed by 0.4 eV per atom on average, and a compound carries its elements' errors in proportion.", "The states at the Fermi level are averaged over about 0.1 eV.", "The formation energy is relative to fcc Ca, hcp Ru and hcp Zn.", "Our list of phases has no other structure of this formula, so none was compared."], "values": {"formation_energy_eV_per_atom": -0.221, "energy_above_hull_meV_per_atom": 43, "cohesive_energy_eV_per_atom": 2.36, "band_gap_eV": 0.0, "states_at_fermi_level_per_eV_per_atom": 0.38, "unenhanced_sommerfeld_coefficient_mJ_per_K2_per_mol_of_atoms": 0.89, "density_g_per_cm3": 5.91, "volume_Å3_per_atom": 17.92, "magnetic_order": "none", "dimensions_of_bonding": 3, "is_polar": false, "nearest_neighbours_Å": {"Ru–Zn": 2.56, "Ca–Zn": 3.04}, "neighbours": {"Ca": "12 Zn (6 at 3.04, 3 at 3.14 and 3 at 3.47 Å), 3 Ru at 3.36 Å and 3 Ca at 3.64 Å", "Ru": "6 Zn at 2.56 Å and 6 Ca at 3.36 Å [icosahedron]", "Zn": "1 Ru at 2.56 Å, 6 Zn (2 at 2.62, 2 at 2.71 and 2 at 2.94 Å) and 4 Ca (2 at 3.04, 1 at 3.14 and 1 at 3.47 Å)"}, "lowest_mixture_of_other_formulas": [{"formula": "CaZn2", "space_group": "Imma", "share_of_atoms": 0.667, "formation_energy_eV_per_atom": -0.318, "structure_is_from": "the Materials Project"}, {"formula": "RuZn3", "space_group": "I4/mmm", "share_of_atoms": 0.296, "formation_energy_eV_per_atom": -0.175, "structure_is_from": "the Materials Project"}, {"formula": "Ru", "share_of_atoms": 0.037}], "energy_above_that_mixture_meV_per_atom": 43}, "structure": {"cell": {"a": 5.655, "c": 5.823}, "sites": [["Ca", "2d", "1/3", "2/3", 0.1389], ["Ru", "1a", 0, 0, 0], ["Zn", "6i", 0.1733, 0.8267, 0.671]], "relaxed_in": "r²SCAN", "before_relaxation": {"source": "a calculated one from the Alexandria database", "space_group": "P-3m1", "cell": {"a": 5.75, "c": 5.843}, "sites": [["Ca", "2d", "1/3", "2/3", 0.141], ["Ru", "1a", 0, 0, 0], ["Zn", "6i", 0.1738, 0.8262, 0.6725]]}}, "notes_on_the_results": {"notes": ["No lower state came from starting with parallel or opposed spins."]}, "run_times": {"relaxation_and_ground_state": ["The learned potential PET-MAD, first guess at the structure, which DFT may not use (9 atoms): 13 s on 4 vCPUs (AMD EPYC).", "r²SCAN single point, 7 runs (9 atoms): from 8 s (243 k-points, light settings) to 19 s (675 k-points) on 4 vCPUs, summing to 88 s.", "r²SCAN single point, 3 runs (18 atoms, 144 k-points, spin-polarised, light settings): 8 to 18 s each on 16 vCPUs (AMD EPYC), summing to 43 s.", "r²SCAN relaxation (9 atoms, 336 k-points, 5 steps): 6 s on 16 vCPUs (AMD EPYC).", "r²SCAN single point with band energies (9 atoms, 336 k-points, bands at 189 k-points): 11 s on 16 vCPUs (AMD EPYC).", "Together these used 23 vCPU-minutes."]}}